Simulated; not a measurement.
{"formula": "La2Pd2GeSb", "space_group": "P-6m2", "property": "electric field gradients and quadrupole couplings", "method": {"name": "r²SCAN", "program": "our DFT code", "known_error": "In our tests on 74 crystals, 83 quadrupole couplings of various elements lay typically 10% from the measured ones, and within 25% four times in five, though small ones can be far off."}, "notes": ["The gradients are for atoms at rest. Vzz is the tensor's principal value of largest size. A coupling is the size of eQVzz/h, for the isotope's tabulated quadrupole moment Q (Stone, IAEA, INDC(NDS)-0833, 2021). A site's number counts its element's sites in the structure's order.", "Spin–orbit coupling is left out, which can move the gradients at and beside Sb. In our tests it moved some heavy elements' by next to nothing, and Bi's in Bi₂Se₃ by over half."], "caution": "Some of these results are doubtful; see the notes after them.", "values": {"sites": {"La": {"Vzz_1e21_V_per_m2": -2.38, "asymmetry": 0.0, "isotope": "139La", "quadrupole_coupling_size_MHz": 11.9, "highest_NQR_line_MHz": 2.54}, "Pd1": {"Vzz_1e21_V_per_m2": 9.43, "asymmetry": 0.0, "isotope": "105Pd", "quadrupole_coupling_size_MHz": 151, "highest_NQR_line_MHz": 45.2}, "Pd2": {"Vzz_1e21_V_per_m2": 11.5, "asymmetry": 0.0, "isotope": "105Pd", "quadrupole_coupling_size_MHz": 184, "highest_NQR_line_MHz": 55.2}, "Ge": {"Vzz_1e21_V_per_m2": -3.72, "asymmetry": 0.0, "isotope": "73Ge", "quadrupole_coupling_size_MHz": 17.6, "highest_NQR_line_MHz": 2.94}, "Sb": {"Vzz_1e21_V_per_m2": -10.3, "asymmetry": 0.0, "Vzz_axis": "along c", "isotope": "121Sb", "quadrupole_coupling_size_MHz": 135, "highest_NQR_line_MHz": 40.6}}}, "structure": {"cell": {"a": 4.479, "c": 8.471}, "sites": [["La", "2g", 0, 0, 0.2632], ["Pd", "1c", "1/3", "2/3", 0], ["Pd", "1f", "2/3", "1/3", 0.5], ["Ge", "1d", "1/3", "2/3", 0.5], ["Sb", "1e", "2/3", "1/3", 0]], "relaxed_in": "r²SCAN", "starting_structure": "a calculated one from the Open Quantum Materials Database"}, "ground_state": {"method": "r²SCAN", "program": "our DFT code", "energy_above_hull_meV_per_atom": 24, "magnetic_order": "none"}, "notes_on_the_results": {"notes": ["By Löwdin's projections, Sb's p orbital along the axis of Vzz holds 1.37 electrons, and the two across it 1.22 each on average. These counts move charge from anions to cations, so they compare only between sites with like neighbours, and to about 0.03 electron. In our tests an imbalance of under 0.2 electron followed the gradient poorly.", "The gradient at Pd1 and Pd2 is what is left of large parts that cancel. In our repeats of gradients over 0.3 × 10²¹ V/m² that passed our other checks, our DFT code's and VASP's sizes differed by over a quarter at 3 of 36 sites of Pd and 12 of 55 of Pt.", "At La, Pd1, Pd2 and Ge, a coarser mesh of k-points may change the gradient by up to a quarter, or by 0.04 × 10²¹ V/m² where it is small."]}, "run_times": {"this_property": ["Our DFT code, r²SCAN single point with electric field gradients (6 atoms, 3,240 k-points): 21 s on 16 vCPUs (Intel Xeon).", "Our DFT code, r²SCAN single point with electric field gradients (6 atoms, 1,568 k-points): 27 s on 4 vCPUs (AMD EPYC).", "Our DFT code, r²SCAN single point (6 atoms, 726 k-points): 18 s on 4 vCPUs (AMD EPYC).", "Together these used 8.6 vCPU-minutes."]}}